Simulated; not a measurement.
{"reaction": "RhCl(cod) + SiH4 → RhH(cod) + SiH3Cl", "what": "Exchange of Cl in chloro(1,5-cyclooctadiene)rhodium with SiH4, giving the hydride and SiH3–Cl, in the gas", "ligands": {"cod": "1,5-cyclooctadiene"}, "about": "Each species is calculated as one uncharged molecule in vacuum, in its lowest form found, whatever its form in a real solid, liquid or vapour. Molecules are chosen to fill series, and some have never been made.", "series": ["Exchange of Cl in RhCl(cod) with a co-reactant, in the gas"], "method": {"program": "The DFT code, in Gaussian basis sets, with all electrons and scalar relativity (X2C).", "structures": "Shapes, conformers and spins were searched with the learned potential OrbMol-v2. The lowest few of each spin were then relaxed in PBE0-D3(BJ), which also gave the harmonic vibrations. That used x2c-TZVPPall on C and H, and the energies' basis on other atoms.", "energies": "Single points on those structures, each with a search for lower electronic states, in x2c-TZVPPall (quadruple zeta from K on) with added diffuse functions, and with no counterpoise correction. Open shells are unrestricted, and so is a singlet where that lowers it. Each species has the spin that is lowest in ωB97M-V, which is the main method. ωB97M(2) is a double hybrid. Its second-order term can fail badly for a partly filled d shell, above all in the first row.", "CCSD(T)": "On restricted Hartree–Fock orbitals, in x2c-TZVPPall, plus MP2's change on going to x2c-QZVPPall with added diffuse functions. Hf to Hg instead have cc-pwCVTZ-PP and cc-pwCVQZ-PP, with core potentials. The valence is correlated, with any shells just under it, and the rest is frozen. It isn't extrapolated to a complete basis.", "thermal_terms": "An ideal gas at 1 bar, of rigid rotors with PBE0-D3(BJ)'s unscaled harmonic vibrations. The entropy of modes under about 100 cm⁻¹ is damped by Grimme's formula. Only one conformer counts, so entropies and free energies of floppy molecules are rough. All the methods share these terms, and the spin–orbit shift.", "charges_and_bond_orders": "Intrinsic charges and spin populations come from the DFT code's own form of intrinsic atomic orbitals, and bond orders are Wiberg–Mayer indices in similar orbitals.", "spin_orbit_coupling": "Its shift is that of self-consistent two-component PBE0, in a triple-zeta basis with spin–orbit core potentials on heavy atoms. A light degenerate radical has its first-order lowering instead, and a free F, Cl or Br atom has its hydride's shift plus that lowering (an atom's from the DFT code's built-in PBE atom)."}, "check_against_measurements": "This reaction counts as unchecked, as the check had too few cases like it. On 30 measured exchange enthalpies (nearly all the mean, per ligand, of replacing all of a centre's halides, methyls or hydrides with HF or water), ωB97M-V is off by a mean of 5 kJ/mol (11%), and passes the marks that were set beforehand.", "check_of_the_search": "Of 139 random reactions that were searched again, with 2.5 times the effort and other random starts, 0 of 263 species and 2 of 32 saddles came out over 4 kJ/mol lower. The largest fall in a barrier was 41 kJ/mol (13%). The reaction enthalpies moved by a mean of 0.1 kJ/mol (0.04%). That leaves out 1 whose repeat hadn't ended.", "products_less_reactants": {"enthalpy_at_298_K_kJ_per_mol": {"ωB97M-V": 49.8, "PBE0-D3(BJ)": 54.6, "r²SCAN-D4": 56.5, "ωB97M(2)": 59.6, "CCSD(T)": 55.6}, "agreement": "The 5 values agree on its sign. They span 10 kJ/mol, or 20% of ωB97M-V's.", "its_parts_kJ_per_mol": {"ωB97M-V electronic energy": 50.8, "spin–orbit shift": 0.1, "PBE0-D3(BJ) zero-point energy": 1.6, "heating to 298 K": -2.6}, "PBE0-D3(BJ)_entropy_at_298_K_J_per_mol_K": 16, "ωB97M-V_Gibbs_energy_at_1_bar_kJ_per_mol": {"298 K": 45, "500 K": 41, "700 K": 37}, "D3(BJ)_dispersion's_part_of_PBE0's_value_kJ_per_mol": 2.9}, "barrier": {"path": "One step, in the reactant's spin, in which one molecule of silane passes a hydrogen to the centre and takes the ligand, through a four-membered ring. No other mechanism was searched, and one may be faster. Oxidative addition followed by reductive elimination, a common path on a centre with d electrons to spare, wasn't searched.", "no_result": "The learned potential OrbMol-v2 found a saddle point, but neither PBE0-D3(BJ) nor ωB97M-V gave one from it that joins these reactants and products. That doesn't show that there is none."}, "species": [{"species": "RhCl(cod)", "name": "chloro(1,5-cyclooctadiene)rhodium", "formula": "C8H12ClRh", "spin": "singlet", "spins_tried": ["singlet", "triplet"], "starts_relaxed": {"by the learned potential": 46, "by DFT, until clearly higher": 2}, "in_PBE0-D3(BJ)": {"bonds_to_the_centre": [{"ligand": "Cl", "count": 1, "distances_Å": {"Rh–Cl": 2.269}, "bond_order": 0.54, "relaxed_force_constant_N_per_m": 190, "ligand's_intrinsic_charge_e": -0.56}, {"ligand": "cod", "count": 1, "binds": "by 4 of its 4 possible donor atoms", "distances_Å": {"Rh–C": [2.048, 2.052, 2.092, 2.118]}, "sum_of_those_bonds'_orders": 2.27, "ligand's_intrinsic_charge_e": -0.03}], "angles_degrees": {"Cl–Rh–cod": [142]}, "centre's_charge_e": {"intrinsic": 0.58, "Bader": 0.53}, "dipole_moment_D": 5.31, "highest_filled_level_eV": -6.53, "orbital_gap_eV": 4.46, "zero_point_energy_kJ_per_mol": 484.4, "entropy_at_298_K_J_per_mol_K": 411, "strongest_harmonic_infrared_bands_[cm⁻¹,km/mol]": [[314, 27], [3026, 67], [3072, 60], [3112, 39], [3134, 22]], "atoms_Å": "Rh 0.000 0.000 0.000; Cl 1.674 -0.819 1.295; C 0.006 2.920 -0.471; C -1.371 2.520 -1.006; C -1.698 1.087 -0.649; C -1.459 0.003 -1.500; C -0.806 0.089 -2.856; C 0.482 0.914 -2.824; C 1.165 0.825 -1.475; C 0.960 1.759 -0.425; H 0.436 3.741 -1.058; H -0.098 3.298 0.548; H -2.132 3.182 -0.591; H -1.419 2.647 -2.089; H -2.453 0.953 0.123; H -2.057 -0.894 -1.337; H -0.569 -0.929 -3.171; H -1.506 0.485 -3.601; H 0.281 1.961 -3.060; H 1.165 0.555 -3.596; H 2.110 0.290 -1.458; H 1.771 1.861 0.291"}}, {"species": "SiH4", "name": "silane", "formula": "H4Si", "smiles": "[SiH4]", "spin": "singlet"}, {"species": "RhH(cod)", "name": "(1,5-cyclooctadiene)hydridorhodium", "formula": "C8H13Rh", "spin": "singlet", "spins_tried": ["singlet", "triplet"], "starts_relaxed": {"by the learned potential": 46, "by DFT, until clearly higher": 3}, "in_PBE0-D3(BJ)": {"bonds_to_the_centre": [{"ligand": "H", "count": 1, "distances_Å": {"Rh–H": 1.595}, "bond_order": 0.71, "relaxed_force_constant_N_per_m": 213, "ligand's_intrinsic_charge_e": -0.27}, {"ligand": "cod", "count": 1, "binds": "by 4 of its 4 possible donor atoms", "distances_Å": {"Rh–C": [2.041, 2.046, 2.176, 2.211]}, "sum_of_those_bonds'_orders": 2.0, "ligand's_intrinsic_charge_e": -0.14}], "angles_degrees": {"H–Rh–cod": [134]}, "centre's_charge_e": {"intrinsic": 0.41, "Bader": 0.33}, "dipole_moment_D": 2.06, "highest_filled_level_eV": -5.74, "orbital_gap_eV": 4.31, "zero_point_energy_kJ_per_mol": 498.9, "entropy_at_298_K_J_per_mol_K": 381, "strongest_harmonic_infrared_bands_[cm⁻¹,km/mol]": [[1959, 346], [3011, 42], [3020, 39], [3070, 53], [3101, 34]], "atoms_Å": "Rh 0.000 0.000 0.000; H -0.154 -1.515 -0.474; C 1.824 0.113 2.304; C 1.391 1.584 2.217; C 0.240 1.797 1.267; C 0.396 2.139 -0.062; C 1.714 2.304 -0.773; C 2.707 1.165 -0.500; C 2.021 -0.168 -0.271; C 1.648 -0.645 1.017; H 2.864 0.045 2.652; H 1.221 -0.392 3.063; H 2.232 2.210 1.912; H 1.106 1.931 3.213; H -0.737 1.959 1.717; H -0.465 2.572 -0.571; H 1.506 2.340 -1.844; H 2.171 3.269 -0.520; H 3.337 1.403 0.361; H 3.385 1.079 -1.351; H 2.224 -0.923 -1.024; H 1.611 -1.724 1.145"}}, {"species": "SiH3Cl", "name": "chlorosilane", "formula": "H3ClSi", "spin": "singlet", "starts_relaxed": {"by the learned potential": 16, "by DFT, until clearly higher": 3}, "in_PBE0-D3(BJ)": {"bonds_to_the_centre": [{"ligand": "H", "count": 3, "distances_Å": {"Si–H": 1.48}, "bond_order": 0.94, "relaxed_force_constant_N_per_m": 290, "ligand's_intrinsic_charge_e": -0.12}, {"ligand": "Cl", "count": 1, "distances_Å": {"Si–Cl": 2.055}, "bond_order": 0.91, "relaxed_force_constant_N_per_m": 284, "ligand's_intrinsic_charge_e": -0.34}], "angles_degrees": {"Cl–Si–H": [108], "H–Si–H": [110]}, "centre's_charge_e": {"intrinsic": 0.7, "Bader": 2.76}, "dipole_moment_D": 1.29, "highest_filled_level_eV": -9.04, "orbital_gap_eV": 8.58, "zero_point_energy_kJ_per_mol": 68.4, "entropy_at_298_K_J_per_mol_K": 251, "strongest_harmonic_infrared_bands_[cm⁻¹,km/mol]": [[548, 68], [654, 44], [940, 341], [2242, 52], [2255, 182]], "atoms_Å": "Si 0.000 0.000 0.000; H 1.077 -0.801 -0.624; H 0.398 1.422 0.091; H -0.330 -0.532 1.341; Cl -1.676 -0.131 -1.182"}}], "run_times": ["search over shapes, conformers and spins, with the learned potential OrbMol-v2, 4 runs (5 to 22 atoms): 10 to 188 s each on 4 vCPUs (AMD EPYC).", "PBE0-D3(BJ) relaxations and vibrations, in the DFT code, 2 runs (22 atoms): 546 to 602 s each on 8 vCPUs (AMD EPYC).", "single points in four functionals, with PBE0's charges and bond orders, in the DFT code, 2 runs (22 atoms): 552 to 1,274 s each on 8 vCPUs (AMD EPYC, Intel Xeon).", "PBE0-D3(BJ) relaxations and vibrations, in the DFT code, 2 runs (5 atoms): 10 to 22 s each on 4 vCPUs (AMD EPYC).", "single points in four functionals, with PBE0's charges and bond orders, in the DFT code, 2 runs (5 atoms): 12 s each on 4 vCPUs (AMD EPYC).", "PBE0 single points without and with spin–orbit coupling, in the DFT code, 2 runs (22 atoms): 22 to 33 s each on 8 vCPUs (AMD EPYC).", "CCSD(T) in a triple-zeta basis, and MP2 in a quadruple-zeta one, in the DFT code (22 atoms): 30 s on one H200.", "PBE0 single points without and with spin–orbit coupling, in the DFT code, 2 runs (5 atoms): 2 to 4 s each on 4 vCPUs (AMD EPYC).", "CCSD(T) in a triple-zeta basis, and MP2 in a quadruple-zeta one, in the DFT code, 2 runs (5 atoms): 5 to 6 s each on 4 vCPUs (AMD EPYC).", "CCSD(T) in a triple-zeta basis, and MP2 in a quadruple-zeta one, in the DFT code (22 atoms): 533 s on 32 vCPUs (AMD EPYC).", "search for the saddle point, with the learned potential OrbMol-v2 (27 atoms): 1,118 s on 4 vCPUs (AMD EPYC).", "PBE0-D3(BJ) saddle search and vibrations, in the DFT code (27 atoms): 297 s on 16 vCPUs (AMD EPYC).", "ωB97M-V saddle search, relaxations and vibrations, in the DFT code (27 atoms): 426 s on 16 vCPUs (AMD EPYC)."]}